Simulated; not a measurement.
{"formula": "Cs3NaZn2H8", "space_group": "P-3m1", "property": "orbital make-up of the electronic states", "method": {"name": "r²SCAN, with Löwdin's projections of the states", "program": "our DFT code", "known_error": "In our tests on 61 crystals, our DFT code and VASP agreed within 0.05 eV on a centre and 1 point on a share nine times in ten, but another choice of orbitals often changes a share by 10 to 60% of itself, and typically moves a centre by 0.1 eV, or by 0.3 for an early metal's d and 0.7 for a metal's p."}, "notes": ["Our DFT code projects the states on free atoms' orbitals, made orthogonal by Löwdin's method, and our own script averages over energy, so counts and shares are approximate.", "A shell's centre is the mean energy of the middle 80% of its filled states, over all its element's atoms, and its marks are the means around their 10% and 90% points. Its count includes its share of the bonds, so a formally empty shell has one too.", "In our tests against measurement (in arXiv:1505.05245 and arXiv:2007.11150), r²SCAN put the d states of Zn and Cd 1.6 to 3.2 eV too high.", "Energies are from the valence-band top, and states are counted down to −12 eV, or −17 for Cs 5p and Zn 3d. A shell may have gaps between its marks, so its centre is a mean and needn't be a level. Weight in a distant band can pull a mark far out, and the centre too.", "The shares of the highest filled and the lowest empty state are means over any states that are degenerate with them. Those within 0.3 eV can differ, since a flatter band nearby can outweigh that state.", "The empty d shell of Cs isn't projected on, so the other atoms' shares take in part of that weight.", "These states are calculated without spin–orbit coupling, which would split Cs 5p.", "The remaining notes are on the crystal's structure and ground state.", "The gap in r²SCAN is typically 20 to 30% too narrow, by our tests."], "caution": "Some of these results are doubtful; see the notes after them.", "structure": {"cell": {"a": 6.13, "c": 8.225}, "sites": [["Cs", "1a", 0, 0, 0], ["Cs", "2d", "1/3", "2/3", 0.3025], ["Na", "1b", 0, 0, 0.5], ["Zn", "2d", "1/3", "2/3", 0.7376], ["H", "2d", "1/3", "2/3", 0.9347], ["H", "6i", 0.1867, 0.8133, 0.6645]], "relaxed_in": "r²SCAN", "starting_structure": "a calculated one from the Alexandria database"}, "values": {"filled_shells": {"Cs 5p": {"electrons_per_atom": 6.0, "centre_eV": -7.43, "lower_mark_eV": -7.9, "upper_mark_eV": -6.8}, "Zn 3d": {"electrons_per_atom": 10.0, "centre_eV": -4.84, "lower_mark_eV": -5.1, "upper_mark_eV": -4.1}, "H 1s": {"electrons_per_atom": 1.6, "centre_eV": -1.23, "lower_mark_eV": -4.7, "upper_mark_eV": -0.2}}, "shares_within_0.3_eV_of_the_valence_band_top_percent": {"H 1s": 85, "Zn 3d": 7, "the rest": 8}, "shares_within_0.3_eV_of_the_conduction_band_bottom_percent": {"H 1s": 3, "the rest": 97}, "shares_of_the_highest_filled_state_percent": {"H 1s": 86, "Zn 3d": 7, "the rest": 6}, "shares_of_the_lowest_empty_state_percent": {"H 1s": 1, "the rest": 99}}, "ground_state": {"method": "r²SCAN", "program": "our DFT code", "energy_above_hull_meV_per_atom": 6, "magnetic_order": "none"}, "notes_on_the_results": {"notes": ["The highest energy at which Cs 5p holds most of the states is −7.09 eV, and the next band begins 2.00 eV above that.", "The rest of the states lies in shells that aren't named, such as most elements' outer s, or in no orbital, as between the atoms. At the conduction-band bottom it is so large that the named shells are a poor description. Most metals' empty p shells aren't projected on, so their neighbours' counts and shares take in part of that weight."]}, "run_times": {"this_property": ["Our DFT code, r²SCAN single point with density of states (14 atoms, 75 k-points, 847-point k-mesh for the density of states): 12 s on 16 vCPUs (Intel Xeon)."]}}